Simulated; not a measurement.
{"formula": "TlCu4Se3", "space_group": "P4/mmm", "property": "optical response and colour of a metal", "method": {"name": "r²SCAN", "program": "our DFT code", "known_error": "In our tests on 21 metals, its reflectance near 633 nm missed the measured one by 4 percentage points in the median, but by 19 to 28 in copper, TiN and AuAl₂, and in an earlier test by 38 in VN."}, "notes": ["The spectrum is that of independent particles, without local fields or spin–orbit coupling. The free electrons' damping isn't calculated, but taken as 0.1 eV. The transitions between bands are smeared by 0.1 eV, and their lifetimes, which would smooth peaks and dips, are left out.", "A reflectance is a flat surface's at normal incidence, and the colour is that of its mirror reflection in daylight. They and ε are means over polarisations. The film is free-standing and has that mean ε, and the sunlight is AM1.5G. The sphere is far smaller than the wavelength, and a value for a range is a mean over photon energy. The dip is the lowest clear local minimum from 390 to 750 nm, and its place is only rough.", "r²SCAN puts the filled d bands of Cu too high, so any transitions from them begin too low, in a true metal by some tenths of an eV.", "The lowest plasmon is taken as the first energy at which ε₁ rises through zero with an ε₂ under 2, or under 5 if that zero is sharp. The strongest peak of energy loss can lie far higher."], "structure": {"cell": {"a": 3.904, "c": 10.188}, "sites": [["Tl", "1a", 0, 0, 0], ["Cu", "4i", 0, 0.5, 0.3397], ["Se", "1b", 0, 0, 0.5], ["Se", "2h", 0.5, 0.5, 0.2002]], "relaxed_in": "r²SCAN", "starting_structure": "a calculated one from the Materials Project"}, "values": {"unscreened_plasma_energy_of_free_electrons_eV": 2.39, "least_unscreened_plasma_energy_over_polarisations_eV": 1.2, "polarisation_of_plasmon_and_onset": "across c", "lowest_plasmon_eV": 1.03, "interband_onset_eV": null, "width_of_clear_window_above_plasmon_eV": 0.1, "reflectance_percent": {"450 nm": 34, "550 nm": 30, "633 nm": 34, "650 nm": 34}, "permittivity_at_633_nm": {"ε1": 10, "ε2": 7.8}, "dip_in_reflectance": {"wavelength_nm": 510, "reflectance_percent": 29}, "interband_ε2": {"0.5 eV": 22, "0.75 eV": 4.6, "1 eV": 3.3, "1.25 eV": 2.3, "1.5 eV": 1.9, "2 eV": 8.0, "3 eV": 7.9, "5 eV": 5.7}, "colour_CIELAB": {"L*": 62, "a*": 6, "b*": -4, "C*": 7}, "sunlight_absorbed_by_an_opaque_piece_percent": 67, "daylight_through_a_10_nm_film_percent": 48, "width_of_hyperbolic_range_eV": 0.0, "absorption_of_a_small_sphere_in_water_um2_per_um3": {"400 to 700 nm": 8.9, "700 to 1350 nm": 6.5}, "mean_interband_ε2_from_800_to_2500_nm": 4.8}, "ground_state": {"method": "r²SCAN", "program": "our DFT code", "energy_above_hull_meV_per_atom": 18, "magnetic_order": "none"}, "repeats": [{"of": "a metal's optical spectrum", "report": ["Where the record gives no value, any figure that this repeat has for it isn't a value either.", "Optical spectrum by independent particles, in VASP with r²SCAN, on the structure that r²SCAN relaxed in our DFT code, without local fields or spin–orbit coupling. It takes from our DFT code what the highest bands add to ε₁. The free electrons' damping isn't calculated, but taken as 0.1 eV. VASP smears the transitions by 0.23 eV, against 0.1 in our DFT code, so more of the lowest ones' absorption can show at 0.5 eV.", "The free electrons' plasma energy is 2.35 eV (2.7 across c and 1.2 along c). The plasmon is given for light polarised across c, where the crystal conducts best. With the other transitions, the lowest plasmon lies at 1.03 eV, where that polarisation's ε₁ rises through zero and ε₂, with the free electrons' part, is 1.7. By axis, the lowest plasmons are: 1.03 eV across c and none under 8 eV (a zero at 0.16 eV is too damped) along c.", "The transitions between bands give a mean ε₂ of 20 at 0.5 eV, 3.3 at 1 eV, 6.9 at 2 eV, 8.4 at 3 eV and 6.0 at 5 eV. Up to 8 eV, it has peaks of 10 at 3.5 eV and 11 at 5.8 eV. For light polarised across c, their ε₂ is already over 1 at 0.3 eV, the lowest energy that is looked at, so no onset is given. It is over 1 at the plasmon, so no clear window, in which it would stay under 1, opens there.", "At 633 nm (1.96 eV) the mean ε is 9.6 + 6.8i, which carries no surface plasmon at this wavelength, so that the quality −ε₁/ε₂ counts as 0, and a flat surface reflects 32%, as a mean over polarisations. By axis it reflects 30% across c and 36% along c, a contrast of 6 points.", "It reflects 33% at 450 nm, 30% at 550 nm and 32% at 650 nm. In daylight that is a lightness L* of 62, with a* = 4 (red is positive and green negative) and b* = −3 (yellow is positive and blue negative), for a chroma of 5.", "An opaque piece absorbs 67% of sunlight (AM1.5G), and a free film 10 nm thick, with its ε averaged over directions, would pass 48% of daylight.", "A sphere of it in water, far smaller than the wavelength, has a cross-section for absorption, in μm² for each μm³, of 8.9 from 400 to 700 nm and 6.5 from 700 to 1350 nm, as means over photon energy. Between 0.5 and 5 eV its most prominent peak is at 0.94 eV, where it is 30 and ε is −3.0 + 2.2i for the polarisation that absorbs most. The sphere's plasmon needs ε₁ near −3.5 and a small ε₂.", "From 800 to 2500 nm the transitions between bands give a mean ε₂ of 5.5. Within that range their ε₂ is 20 at 0.5 eV, 6.5 at 0.75 eV, 3.3 at 1 eV, 2.6 at 1.25 eV and 2.8 at 1.5 eV.", "From 0.3 eV, the lowest energy that is looked at, to 1.03 eV, ε₁ is negative for one polarisation and positive for another, and that is the widest of several such stretches. But to count as hyperbolic it has to be larger in size than ε₂ in both, and no such range is 0.05 eV wide. Within that stretch it comes nearest at 0.98 eV, where ε is −1.6 + 1.9i across c and 6.3 + 7.9i along c.", "These values are from the mean of the spectra on several k-meshes, whose plasma energies are 2.3, 2.4 and 2.4 eV."]}], "notes_on_the_results": {"notes": ["The free electrons' plasma energy is 2.39 eV (2.8 across c and 1.2 along c). The plasmon is given for light polarised across c, where the crystal conducts best. With the transitions between bands, the lowest plasmon lies at 1.03 eV, where that polarisation's ε₁ rises through zero and ε₂, with the free electrons' part, is 1.5. By axis, the lowest plasmons are: 1.03 eV across c and none under 8 eV (a zero at 0.15 eV is too damped) along c.", "Up to 8 eV, the mean ε₂ of the transitions between bands has local peaks of 10 at 3.5 eV and 11 at 5.8 eV. For light polarised across c, the ε₂ of the transitions between bands is already over 1 at 0.3 eV, the lowest energy that is looked at, so no onset is given. But it falls under 1 higher up. Counting only energies below 5 eV, it stays there longest from 0.86 eV, and that stretch ends at 1.13 eV. It stays under 1 from the plasmon up to 1.13 eV, which is a clear window of 0.10 eV.", "At 633 nm, depending on the polarisation, it reflects 33% across c and 38% along c, a contrast of 5 points.", "Between 0.5 and 5 eV, a small sphere of it in water absorbs with its most prominent peak at 0.92 eV, where its cross-section for each volume is 39 μm² per μm³ and ε is −3.6 + 1.8i for the polarisation that absorbs most. The sphere's plasmon needs ε₁ near −3.5 and a small ε₂.", "From 0.64 eV to 1.03 eV, ε₁ is negative for one polarisation and positive for another, and that is the widest of several such stretches. But to count as hyperbolic it has to be larger in size than ε₂ in both, and no such range is 0.05 eV wide. Within that stretch it comes nearest at 0.96 eV, where ε is −2.1 + 1.6i across c and 7.0 + 8.2i along c."]}, "run_times": {"this_property": ["Our DFT code, r²SCAN single point with independent-particle optics (8 atoms, 384 k-points, 46 empty bands): 27 min on 4 vCPUs (AMD EPYC)."]}}